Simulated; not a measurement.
{"formula": "Ba2PtAu3Sn4", "space_group": "P-4m2", "property": "Mössbauer parameters", "of": {"nucleus": "119Sn"}, "method": {"name": "r²SCAN", "program": "dft", "known_error": "In our tests its isomer shifts missed 27 measured ones by 0.12 mm/s on average, and its splittings were typically a quarter off, and too large for tin(II)."}, "notes": ["The parameters are for atoms at rest. Velocities are for the γ ray of 23.87 keV. The splitting has the sign of eQVzz, for the excited level's tabulated quadrupole moment Q of −132 mb (Stone, IAEA, INDC(NDS)-0833, 2021). A site's number counts its element's sites in the structure's order.", "The isomer shift is against CaSnO₃ or SnO₂, from the density at the nucleus by a straight line that is fitted to the measured shifts of 27 sites. How well it ranks similar crystals hasn't been tested.", "Spin–orbit coupling is left out, which can move the gradients at and beside Pt, Au and Sn. In our tests it moved some heavy elements' by next to nothing, and Bi's in Bi₂Se₃ by over half."], "values": {"sites": {"Sn1": {"isomer_shift_mm_per_s": 2.21, "quadrupole_splitting_mm_per_s": 1.15, "Vzz_1e21_V_per_m2": -13.9, "asymmetry": 0, "Vzz_axis": "along c"}, "Sn2": {"isomer_shift_mm_per_s": 2.22, "quadrupole_splitting_mm_per_s": 1.1, "Vzz_1e21_V_per_m2": -13.3, "asymmetry": 0, "Vzz_axis": "along c"}, "Sn3": {"isomer_shift_mm_per_s": 1.85, "quadrupole_splitting_mm_per_s": 0.2, "Vzz_1e21_V_per_m2": -2.36, "asymmetry": 0.35, "Vzz_axis": "at right angles to c"}}, "mean_isomer_shift_mm_per_s": 2.03}, "structure": {"cell": {"a": 4.833, "c": 11.075}, "sites": [["Ba", "2g", 0, 0.5, 0.2422], ["Pt", "1a", 0, 0, 0], ["Au", "1b", 0.5, 0.5, 0], ["Au", "2g", 0, 0.5, 0.6335], ["Sn", "1c", 0.5, 0.5, 0.5], ["Sn", "1d", 0, 0, 0.5], ["Sn", "2g", 0, 0.5, 0.8843]], "relaxed_in": "r²SCAN", "starting_structure": "a calculated one from the Alexandria database"}, "ground_state": {"method": "r²SCAN", "program": "dft", "energy_above_hull_meV_per_atom": 33, "magnetic_order": "none"}, "notes_on_the_results": {"notes": ["At Sn3, a coarser mesh of k-points changes the quadrupole splitting by 0.02 mm/s.", "By Löwdin's projections, Sn1's valence shell holds 1.55 s and 2.76 p electrons, of which the p orbital along the axis of Vzz holds 1.05 electrons, and the two across it 0.85 each on average; Sn2's valence shell holds 1.55 s and 2.77 p electrons, of which the p orbital along the axis of Vzz holds 1.05 electrons, and the two across it 0.86 each on average; Sn3's valence shell holds 1.47 s and 2.88 p electrons, of which the p orbital along the axis of Vzz holds 0.94 electrons, and the two across it 0.97 each on average. These counts move charge from anions to cations, so they compare only between sites with like neighbours, and to about 0.03 electron. In our tests such counts followed large changes of a gradient, but not always those of about 10%. In a few test crystals an s electron was worth about +3.6 mm/s of shift, and a p electron −0.4."]}, "run_times": {"this_property": ["r²SCAN single point with electric field gradients, 2 runs (10 atoms): 19 s (726 k-points) and 33 s (1,440 k-points) on 16 vCPUs (AMD EPYC).", "r²SCAN single point (10 atoms, 384 k-points): 32 s on 4 vCPUs (AMD EPYC).", "Together these used 16 vCPU-minutes."]}}